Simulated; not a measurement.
{"formula": "CsLu7S11", "space_group": "Cmce", "property": "relaxed structure and ground state", "method": {"name": "optB88-vdW", "program": "VASP 6.6.1", "in_general": "The crystal is relaxed with density functional theory in VASP, a plane-wave PAW code, using optB88-vdW, a nonlocal van der Waals functional, with spin. DFT starts from a learned potential's guess (PET-MAD or PET-OMat) where that lies near the starting structure, and from the starting structure too where the guess goes far. A few collinear magnetic orders are tried wherever a moment survives, and the relaxation keeps the starting symmetry unless such an order lowers it. All this is at 0 K, for perfectly ordered crystals, without zero-point energy, spin–orbit coupling or a Hubbard U. VASP gives the energies, forces and stresses, and our own optimiser moves the atoms and the cell, with the stress corrected for the finite cutoff."}, "values": {"volume_Å3_per_atom": 25.15, "density_g_per_cm3": 5.94, "formation_energy_eV_per_atom": -2.16, "band_gap_eV": 1.85, "least_direct_gap_eV": 1.93, "magnetic_order": "none"}, "structure": {"cell": {"a": 15.227, "b": 13.367, "c": 18.785}, "sites": [["Cs", "8f", 0, 0.0892, 0.092], ["Lu", "8c", 0.25, 0.25, 0], ["Lu", "8d", 0.3764, 0, 0], ["Lu", "8f", 0, 0.0963, 0.6756], ["Lu", "16g", 0.127, 0.1744, 0.3269], ["Lu", "16g", 0.2431, 0.0796, 0.8411], ["S", "8e", 0.25, 0.2627, 0.25], ["S", "8f", 0, 0.0743, 0.4098], ["S", "8f", 0, 0.2373, 0.246], ["S", "16g", 0.1263, 0.1612, 0.5825], ["S", "16g", 0.1273, 0.1726, 0.9167], ["S", "16g", 0.1292, 0.0019, 0.7454], ["S", "16g", 0.245, 0.0862, 0.4175]], "relaxed_in": "optB88-vdW", "starting_structure": "a measured one from the Crystallography Open Database", "before_relaxation": {"space_group": "Cmce", "cell": {"a": 15.228, "b": 13.357, "c": 18.777}, "sites": [["Cs", "8f", 0, 0.0896, 0.0911], ["Lu", "8c", 0.25, 0.25, 0], ["Lu", "8d", 0.3768, 0, 0], ["Lu", "8f", 0, 0.0969, 0.6758], ["Lu", "16g", 0.1271, 0.1743, 0.3265], ["Lu", "16g", 0.2432, 0.0795, 0.8411], ["S", "8e", 0.25, 0.2638, 0.25], ["S", "8f", 0, 0.0742, 0.4089], ["S", "8f", 0, 0.2363, 0.246], ["S", "16g", 0.1264, 0.1603, 0.5821], ["S", "16g", 0.1277, 0.1727, 0.9165], ["S", "16g", 0.1295, 0.0023, 0.7449], ["S", "16g", 0.2438, 0.0862, 0.4177]]}}, "measured": ["Measured at an unlisted temperature: a = 15.228 Å, b = 13.357 Å and c = 18.777 Å (Lin et al., Inorganic Chemistry, 2012; COD 4328906). The relaxed volume is 0.1% larger. In the measured cell, the relaxed fractional coordinates put every atom within 0.02 Å of its measured place."], "notes_on_the_results": {"notes": ["Relaxed CsLu₇S₁₁: space group Cmce, 76 atoms in the primitive cell, 25.15 Å³ per atom, 5.94 g/cm³", "Neighbours: Cs has 11 S at 3.51 to 4.00 Å. Lu1, Lu2, Lu3, Lu4 and Lu5 have 6 S at 2.58 to 2.82 Å [LuS₆ octahedron, angles 83 to 99°]. S1 has 4 Lu (2 at 2.64 and 2 at 2.72 Å). S2 has 5 Lu (2 at 2.72, 1 at 2.79 and 2 at 2.82 Å). S3 has 3 Lu (1 at 2.59 and 2 at 2.60 Å) and 1 Cs at 3.51 Å. S4, S6 and S7 have 4 Lu at 2.65 to 2.74 Å and 1 Cs at 3.83 to 3.89 Å. S5 has 3 Lu (1 at 2.58 and 2 at 2.65 Å) and 2 Cs at 3.98 and 4.00 Å. The shortest Lu–Lu distance is 3.43 Å.", "Formation energy: −2.160 eV per atom, from bcc Cs (space group Im-3m), hcp Lu (space group P6_3/mmc) and orthorhombic S₈ (space group Fddd).", "Magnetism: no moments survive from a start with parallel spins.", "Band gap (optB88-vdW): 1.85 eV, indirect, from Γ to the zone-boundary point k = (1, 0, 0). The least direct gap is 1.93 eV, at the zone-boundary point k = (1, 0, 0). Here k is in the reciprocal axes of the conventional cell."]}, "run_times": {"this_calculation": ["The learned potential PET-MAD, first guess at the structure, which DFT may not use (76 atoms): 10 s on 4 vCPUs (Intel Xeon).", "VASP, optB88-vdW single point, 2 runs (76 atoms): 20 min (4 k-points, spin-polarised, light settings) and 42 min (16 k-points) on 32 vCPUs (AMD EPYC).", "The learned potential PET-OMat, finite-difference Hessian to precondition DFT's relaxation (76 atoms): 18 s on 4 vCPUs (Intel Xeon).", "VASP, optB88-vdW relaxation (76 atoms, 4 k-points, 6 steps): 86 min on 32 vCPUs (AMD EPYC).", "VASP, optB88-vdW single point with band energies (76 atoms, 8 k-points, bands at 20 k-points): 78 min on 32 vCPUs (AMD EPYC).", "Together these used 120 vCPU-hours."]}}